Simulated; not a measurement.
{"formula": "In2Te3", "space_group": "P-3m1", "property": "one free layer's structure and bands, and the energy to peel it off the crystal", "method": {"name": "r²SCAN+rVV10", "program": "dft", "known_error": "In our tests its exfoliation energies lay within the wide scatter of measurements for three crystals and 35% under the one measurement for a fourth, and of gapless layers only graphene has been compared, whose work function it put 0.3 eV too low."}, "notes": ["The layer's values leave out spin–orbit coupling.", "The shortest contact between the crystal's layers is Te–Te.", "The layer was relaxed with about 14 Å of vacuum between its images, keeping its symmetry, and wasn't tested for distortions or unstable vibrations. Its cell is converged to about 0.3% by its stress, with any steps made between relaxations in fixed cells.", "The space group and the ground state are the bulk crystal's, as are the sizes of the errors in the later notes, though their warnings about the method hold for the layer too."], "caution": "Some of these results are doubtful; see the notes after them.", "values": {"exfoliation_energy_meV_per_Å2": 17.2, "exfoliation_energy_meV_per_atom": 54, "exfoliation_energy_from_a_better_stacking_meV_per_Å2": 21.5, "layer_band_gap_eV": 0.0, "layer_work_function_eV": 5.63, "layer_magnetic_order": "none", "layer_thickness_between_outermost_nuclei_Å": 6.99, "layer_strain_when_freed_percent": -0.8, "layer_spacing_in_the_crystal_Å": 10.04, "shortest_contact_between_layers_Å": 3.98}, "structure": {"free_layer": {"layer_group_in_its_standard_setting": "p-3m1", "cell": {"a": 4.222, "b": 4.222, "gamma": 120.0}, "columns": ["element", "x", "y", "height_Å"], "atoms": [["In", 0.3333, 0.6667, -1.993], ["In", 0.6667, 0.3333, 1.993], ["Te", 0.6667, 0.3333, -3.493], ["Te", 0.0, 0.0, 0.0], ["Te", 0.3333, 0.6667, 3.493]], "relaxed_in": "r²SCAN+rVV10"}, "bulk_crystal": {"cell": {"a": 4.254, "c": 10.039}, "sites": [["In", "2d", "1/3", "2/3", 0.1958], ["Te", "1a", 0, 0, 0], ["Te", "2d", "1/3", "2/3", 0.6558]], "relaxed_in": "r²SCAN+rVV10", "starting_structure": "a calculated one from the Alexandria database"}}, "ground_state": {"method": "r²SCAN+rVV10", "program": "dft", "energy_above_hull_meV_per_atom": 63, "magnetic_order": "none"}, "notes_on_the_results": {"notes": ["By an estimate from runs of rigid layers, the crystal would gain 4.3 meV/Å² by sliding its layers to another stacking.", "The remaining notes are on the crystal's structure and ground state.", "The crystal lies 63 meV per atom above another structure of this formula, one from our own calculations in space group Cc."]}, "run_times": {"this_property": ["r²SCAN+rVV10 single point, 6 runs (5 atoms): from 11 s (169 k-points, cell with vacuum) to 46 s (1,183 k-points) on 4 vCPUs (Intel Xeon), summing to 2.4 min.", "r²SCAN+rVV10 single point (5 atoms, 1,183 k-points): 27 s on 16 vCPUs (Intel Xeon).", "r²SCAN+rVV10 relaxation in a fixed cell, 3 runs (5 atoms, 169 k-points, cell with vacuum, 5 steps): 7 to 10 s each on 16 vCPUs (Intel Xeon), summing to 25 s.", "r²SCAN+rVV10 single point with band energies (5 atoms, 169 k-points, bands at 102 k-points, cell with vacuum): 8 s on 16 vCPUs (Intel Xeon).", "Together these used 25 vCPU-minutes."]}}